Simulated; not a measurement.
{"formula": "BeO", "space_group": "P6_3mc", "property": "infrared spectrum", "method": {"name": "r²SCAN, from the harmonic vibrations at Γ and the Born charges", "program": "dft", "known_error": "In our tests of r²SCAN on 200 measured infrared and Raman lines of 41 crystals, half of the frequencies were within 1.6% and nine in ten within 7%, soft ones worst, but no intensity was compared with a measurement."}, "notes": ["By symmetry, the optical modes are 2E2, seen in Raman spectra alone; A1 + E1, seen in both Raman and infrared spectra; and 2B1, seen in neither.", "The lines are at their harmonic, transverse frequencies. Stability away from Γ wasn't calculated. Intensities are areas, averaged over directions and for a mole of the formula as it's written. A relative one has the largest as 100, and is null where symmetry forbids the line. Brackets give the direction of the field that is absorbed. Only the main shares of the kinetic energy are given. A line with no motion named may still stretch bonds.", "The remaining notes are on the crystal's structure and ground state.", "The gap in r²SCAN is typically 20 to 30% too narrow, by our tests."], "structure": {"cell": {"a": 2.69, "c": 4.37}, "sites": [["Be", "2b", "1/3", "2/3", 0], ["O", "2b", "1/3", "2/3", 0.3777]], "relaxed_in": "r²SCAN", "starting_structure": "a measured one from the Crystallography Open Database"}, "values": {"infrared_active_lines": 2, "strongest_line_cm-1": 736, "its_intensity_km_per_mol": 1105, "total_intensity_km_per_mol": 1693, "highest_polar_longitudinal_frequency_cm-1": 1112, "lines": [{"frequency_cm-1": 340, "symmetry": "E2", "relative_intensity": null, "raman_active": true, "kinetic_energy": "O 67%, Be 33%"}, {"frequency_cm-1": 695, "symmetry": "A1 (∥ c)", "relative_intensity": 53, "raman_active": true, "kinetic_energy": "Be 64%, O 36%", "motion": "stretches Be–O"}, {"frequency_cm-1": 695, "symmetry": "E2", "relative_intensity": null, "raman_active": true, "kinetic_energy": "Be 67%, O 33%", "motion": "stretches Be–O"}, {"frequency_cm-1": 723, "symmetry": "B1", "relative_intensity": null, "raman_active": false, "kinetic_energy": "O 93%"}, {"frequency_cm-1": 736, "symmetry": "E1 (⊥ c)", "relative_intensity": 100, "raman_active": true, "kinetic_energy": "Be 64%, O 36%", "motion": "stretches Be–O"}, {"frequency_cm-1": 897, "symmetry": "B1", "relative_intensity": null, "raman_active": false, "kinetic_energy": "Be 93%"}]}, "measured": ["Measured: zone-centre LO phonon 1095 cm⁻¹ (wurtzite (bromellite), A1).", "Measured: zone-centre LO phonon 1085 cm⁻¹ (wurtzite, single crystal, A1)."], "ground_state": {"method": "r²SCAN", "program": "dft", "energy_above_hull_meV_per_atom": 0, "magnetic_order": "none"}, "notes_on_the_results": {"notes": ["The Born charges, as means over directions and each element's atoms, are 1.83 for Be and −1.83 for O."]}, "run_times": {"this_property": ["r²SCAN DFPT Γ-point phonons, permittivity and Born charges with their ground state (4 atoms, 486 k-points): 10 s on 4 vCPUs (Intel Xeon)."]}}